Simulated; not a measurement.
{"formula": "Cu5Au6Ge", "space_group": "Cmmm", "property": "plasma frequency and Fermi velocity", "method": {"name": "r²SCAN", "program": "The DFT code and BoltzTraP2 26.3.1", "known_error": "In our tests on 28 metals, its plasma frequencies missed the measured ones by 13% in the median and were mostly too high, most of all in the magnets Fe and FeSn, at 1.7 and 2.6 times the measured."}, "notes": ["BoltzTraP2 interpolated the bands from 6422 irreducible k-points. The sums over the Fermi surface are at 300 K, without spin–orbit coupling. The plasma frequency is Drude's, unscreened. All electrons are taken to have one mean free path λ, which isn't calculated. Correlations that make electrons heavier are left out."], "values": {"plasma_frequency_eV": 6.51, "rms_fermi_velocity_1e5_m_per_s": 9.02, "resistivity_times_mean_free_path_1e-16_ohm_m2": 10.7, "lowest_plasma_frequency_eV": 6.24, "highest_plasma_frequency_eV": 6.72, "resistivity_times_mean_free_path_along_best_axis_1e-16_ohm_m2": 10.3, "resistivity_times_mean_free_path_along_worst_axis_1e-16_ohm_m2": 11.8}, "structure": {"cell": {"a": 4.167, "b": 12.524, "c": 6.896}, "sites": [["Cu", "2a", 0, 0, 0], ["Cu", "4i", 0, 0.3332, 0], ["Cu", "4j", 0, 0.3287, 0.5], ["Au", "4l", 0, 0.5, 0.2429], ["Au", "8n", 0, 0.1685, 0.2449], ["Ge", "2d", 0, 0, 0.5]], "relaxed_in": "r²SCAN", "starting_structure": "a calculated one from the Alexandria database"}, "ground_state": {"method": "r²SCAN", "program": "dft", "energy_above_hull_meV_per_atom": 56, "magnetic_order": "none"}, "notes_on_the_results": {"notes": ["The plasma frequency is 6.72 eV along c, 6.55 along a and 6.24 along b, with a root mean square of 6.51. On their own k-mesh, these sums have 0.30 states per eV and atom at the Fermi level.", "The resistivity times λ is 10.3 × 10⁻¹⁶ Ω m² along c, 10.3 along a and 11.8 along b, with a harmonic mean of 10.7.", "The remaining notes are on the crystal's structure and ground state.", "The crystal's relaxation began in space group P2/m with 12 atoms in the primitive cell, and ended within 0.03 Å of the higher symmetry of space group Cmmm."]}, "run_times": {"this_property": ["r²SCAN single point with band energies, 20 runs (12 atoms, 240 k-points): from 12 s (bands at 135 k-points) to 1.9 min (bands at 713 k-points) on 16 vCPUs, summing to 14 min.", "BoltzTraP2, band interpolation and Boltzmann transport, 4 runs (12 atoms, 7 bands): from 8 s (135 irreducible k-points) to 28 s (2,317 irreducible k-points) on 4 vCPUs (Intel Xeon), summing to 57 s.", "BoltzTraP2, band interpolation and Boltzmann transport (12 atoms, 7 bands, 6,422 irreducible k-points): 2.3 min on 32 vCPUs (AMD EPYC).", "Together these used 4.9 vCPU-hours."]}}